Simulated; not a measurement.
{"formula": "CoIrTe6", "space_group": "R-3", "property": "Bader charges", "method": {"name": "r²SCAN, with Bader's analysis of the density", "program": "our DFT code", "known_error": "In our tests on over 100 crystals, our DFT code's and VASP's mean charges of an element differed by 0.01 e in the median, and by about 0.3 e at most, in perchlorates, where our DFT code's match a calculation with all the electrons."}, "notes": ["A Bader charge is not an oxidation state: in a salt it's usually smaller, and in an alloy it also counts how the atoms share the space.", "Our own script averages the atoms' charges, and gives any maximum of the density on a bond between two like atoms of a non-metal or metalloid to those atoms.", "Electrons between the atoms, as in an electride, count as an atom's unless the density has a maximum there.", "The values leave out spin–orbit coupling."], "structure": {"cell": {"a": 6.509, "c": 15.894}, "sites": [["Co", "3a", 0, 0, 0], ["Ir", "3b", 0, 0, 0.5], ["Te", "18f", 0.0093, 0.316, 0.7487]], "relaxed_in": "r²SCAN", "starting_structure": "a calculated one from the Alexandria database"}, "values": {"mean_charges_e": {"Co": 0.1, "Ir": -0.43, "Te": 0.05}, "mean_basin_volumes_Å3": {"Co": 12.5, "Ir": 20.3, "Te": 26.9}}, "ground_state": {"method": "r²SCAN", "program": "our DFT code", "energy_above_hull_meV_per_atom": 96, "magnetic_order": "none"}, "run_times": {"this_property": ["Our DFT code, r²SCAN single point with Bader charges (8 atoms, 8×8×8 k-mesh): 41 s on 4 vCPUs (AMD EPYC)."]}}